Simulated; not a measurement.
{"formula": "C34H26O4", "space_group": "P-1", "property": "refractive index and optical absorption", "method": {"name": "r²SCAN+rVV10 by independent particles, moved to HSE06's gap, without excitons, local fields, phonons or spin–orbit coupling", "program": "dft", "known_error": "In our tests on three crystals of molecules or rare-gas atoms the refractive index was 6 to 9% too high, partly because their relaxed cells are denser than the measured ones."}, "notes": ["Local fields, which are strong in a molecule or a molecular ion, would lower the index most along its bonds, and can halve the birefringence, though they hardly changed a carbonate's.", "The onsets rest on HSE06's gap, which is too narrow in such crystals, and leave out excitons, which lower a real edge and so take back much of that error, or reverse it. In our two tests, that gap lay 0.3 and 0.4 eV above the measured edge of absorption.", "Coordinates of k are in the reciprocal axes of the conventional cell."], "caution": "The crystal's structure or ground state is in some doubt; see the notes after the results.", "values": {"refractive_index_at_long_wavelengths": 1.98, "electronic_permittivity": 4.01, "refractive_index_at_589_nm": 1.88, "refractive_index_at_589_nm_by_polarisation": {"at 46° from a": 1.88, "at 42° from b": 1.71, "at 28° from c": 2.04}, "birefringence_at_long_wavelengths": 0.709, "birefringence_at_589_nm": 0.333, "abbe_number": null, "onset_of_direct_absorption_at_1_per_μm_eV": 1.88, "onset_above_band_gap_eV": 0.03, "onset_of_direct_absorption_at_10_per_μm_eV": 1.98, "direct_absorption_at_589_nm_per_μm": 27, "efficiency_of_an_ideal_solar_cell_0.5_μm_thick_by_direct_absorption_percent": 20.1}, "structure": {"cell": {"a": 5.92, "b": 9.163, "c": 10.882, "alpha": 85.63, "beta": 80.9, "gamma": 88.28}, "sites": [["C", "2i", 0.0088, 0.2183, 0.2934], ["C", "2i", 0.0104, 0.6342, 0.251], ["C", "2i", 0.0539, 0.1827, 0.1597], ["C", "2i", 0.0835, 0.1982, 0.5103], ["C", "2i", 0.0686, 0.6075, 0.1262], ["C", "2i", 0.1184, 0.7065, 0.4494], ["C", "2i", 0.1431, 0.1676, 0.3776], ["C", "2i", 0.1761, 0.6807, 0.317], ["C", "2i", 0.1907, 0.6859, 0.6695], ["C", "2i", 0.2189, 0.053, 0.1386], ["C", "2i", 0.2451, 0.6477, 0.5366], ["C", "2i", 0.2894, 0.6327, 0.0637], ["C", "2i", 0.351, 0.0736, 0.3441], ["C", "2i", 0.3988, 0.7039, 0.2545], ["C", "2i", 0.4248, 0.0718, 0.2037], ["C", "2i", 0.4249, 0.5465, 0.5088], ["C", "2i", 0.4533, 0.6823, 0.1284], ["H", "2i", 0.0605, 0.4336, 0.9218], ["H", "2i", 0.1087, 0.8355, 0.8717], ["H", "2i", 0.123, 0.2812, 0.1042], ["H", "2i", 0.1622, 0.3843, 0.7017], ["H", "2i", 0.1308, 0.9518, 0.1759], ["H", "2i", 0.2723, 0.0435, 0.0385], ["H", "2i", 0.315, 0.9623, 0.3862], ["H", "2i", 0.3324, 0.6149, 0.9653], ["H", "2i", 0.3753, 0.295, 0.9195], ["H", "2i", 0.447, 0.0151, 0.8159], ["H", "2i", 0.4883, 0.1088, 0.3909], ["H", "2i", 0.474, 0.2557, 0.6957], ["H", "2i", 0.5059, 0.1757, 0.1685], ["O", "2i", 0.1971, 0.1421, 0.5872], ["O", "2i", 0.3107, 0.6369, 0.7453]], "relaxed_in": "r²SCAN+rVV10", "starting_structure": "a measured one from the Crystallography Open Database"}, "ground_state": {"method": "r²SCAN+rVV10", "program": "dft", "energy_above_hull_meV_per_atom": 226, "magnetic_order": "none"}, "notes_on_the_results": {"notes": ["Every transition is moved up by 0.64 eV, which makes the least direct gap 1.88 eV, as in HSE06. The band gap in HSE06 is 1.85 eV, and without phonons nothing is absorbed between the two.", "The transition across r²SCAN+rVV10's least direct gap, at the zone-boundary point k = (0.5, 0.5, 0), is weak: its Kane energy 2|p|²/m is 0.36 eV, as a mean over polarisations. The first transition at that point whose mean Kane energy is 1 eV or more lies 1.83 eV higher.", "Some polarisation reaches 1 per μm at 1.88 eV, and at 2.70 eV all of them do, a spread of 0.82 eV. The first polarisation lies at 48° from a and the last at 42° from a, 83° apart. In between, the strongest absorption falls back to 0.00 per μm, at 2.20 eV.", "Up to 9 eV, the mean ε₂, smoothed by 0.1 eV, has 6 peaks, of which the lowest in energy and the most prominent are 4.3 at 2.0 eV, 3.4 at 3.3 eV, 3.6 at 5.2 eV and 3.7 at 6.0 eV.", "Light of 589 nm lies above the direct gap, so the index there is the real part of a complex one, which we haven't tested and which can change fast with the wavelength. The mean index doesn't rise from 656 nm to 486, where it is 2.57 and 2.00, so it has no Abbe number.", "The mean indices, the absorption, its onsets and the efficiency are from n and k averaged over the three principal polarisations, whose permittivities are the eigenvalues of the complex tensor. The electronic permittivity is the mean of those eigenvalues in the static limit, and so needn't be the mean index squared. At 589 nm the three polarisations have indices of 1.70, 1.90 and 2.04, and coefficients 4πk/λ of 0.53, 81 and 0.48 per μm. The principal polarisations aren't all linear here, so their indices differ from those of linear ones, which give the birefringence. The onsets that are given for single polarisations are for linear ones, which needn't be these. Where the polarisations differ much, a real film or powder can be far from their mean, depending on its grains' size and orientation. Strong transitions at lower photon energies push at least one polarisation's ε₁ near or below zero there. Local fields and those transitions' lifetimes would move and weaken that resonance, so the values at this wavelength are only rough.", "Sunlight (AM1.5G) offers 18.2 mA/cm² above the band gap of 1.85 eV, of which a film 500 nm thick on a mirror, with no reflection at its front, absorbs 14.2. With only the radiative loss of a perfect absorber with that gap, a film's efficiency would be 20.1%.", "At photon energies where a polarisation has a negative ε₁ and an ε₂ under 0.05, it reflects light and hardly absorbs it, so its k counts as zero in the absorption, the onsets and the efficiency. That holds for a uniform film, and for these smeared lines, which have no far tails. Lines with tails could absorb much of that light, and so could a film of very fine grains, unless all three ε₁ are negative. Counting that k would raise the efficiency from 20.1 to 21.3%.", "The remaining notes are on the crystal's structure and ground state.", "Its volume ends 6% smaller than in the measured structure from which it began. The calculation leaves out thermal and zero-point expansion.", "In our tests on crystals of molecules, so narrow a gap in r²SCAN+rVV10 was typically 25 to 40% narrower than HSE06's, which may itself be too narrow."]}, "run_times": {"this_property": ["HSE06 single point with band energies (64 atoms, 20 k-points, bands at 6 k-points): 26 s on 32 vCPUs (AMD EPYC).", "r²SCAN+rVV10 single point with independent-particle optics (64 atoms, 36 k-points, 18-point k-mesh for the optics, 240 bands, k·p interpolation between the k-points): 39 s on 16 vCPUs (AMD EPYC).", "r²SCAN+rVV10 single point with independent-particle optics (64 atoms, 36 k-points, 1 k-point for the optics, 76 empty bands): 35 s on 16 vCPUs (AMD EPYC).", "Together these used 34 vCPU-minutes."]}}